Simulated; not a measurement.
{"material": "A free film of monoclinic (P2₁/c) Hf0.5Zr0.5O2 with (111) faces, 8 layers of cations thick, at its crystal's own lattice, with 4 × (O replaced by 2 F) on each face of the cell", "series": ["A free film of monoclinic (P2₁/c) Hf0.5Zr0.5O2 with (111) faces, 8 layers of cations thick, at its crystal's own lattice, with both faces ended alike. What changes is the ending.", "A free film of monoclinic (P2₁/c) Hf0.5Zr0.5O2 with (111) faces, at its crystal's own lattice, with 4 × (O replaced by 2 F) on each face of the cell. What changes is the thickness.", "A free film of a compound in the phase monoclinic (P2₁/c) with (111) faces, 8 layers of cations thick, at its crystal's own lattice, with 4 × (O replaced by 2 F) on each face of the cell. What changes is the compound.", "A free film of Hf0.5Zr0.5O2 with faces that come from the fluorite cube's {111}, 8 layers of cations thick, at its crystal's own lattice, with 4 × (O replaced by 2 F) on each face of the cell. What changes is the phase and its face."], "method": "Plane-wave PAW DFT in VASP 6.6.1, with static nuclei and a 600 eV cutoff, on a neutral periodic film of Zr16Hf16O56F16 with 14 Å of vacuum and a dipole correction. It was cut from the crystal's r²SCAN+rVV10 structure (indexed on a cell of 5.107, 5.209 and 5.268 Å at 90.0°, 99.2° and 90.0°), with a face of 7.295 × 7.409 Å at 115.0°. Hf and Zr fill alternate planes, which cross the film. Energies are on a 1×2 k-mesh that is shifted off Γ. Levels are on a 2×2 one with Γ, which can miss a band's edge, and so are HSE06's energies, as differences from r²SCAN+rVV10's. One-shot HSE06 is HSE06's energy and levels on r²SCAN+rVV10's orbitals, without self-consistency. There is no vibrational energy, substrate or electrode. The learned potential PET-MAD, with an electrostatic term of ours, relaxed 1398 arrangements of a face on 1 cut of the crystal, with the inside held, and then 48 whole films. It also relaxed 5 starts made from the forms that like films take at another thickness or strain, in a smaller cell or in a like compound, or from its own with Hf and Zr exchanged. This film comes from such a start. With steps from PET-MAD, r²SCAN+rVV10 relaxed 7 structures, and this is the lowest that keeps the phase. The others ended +0.02, +0.35, +0.43, +0.43, +0.51 and +0.59 eV from it. No larger cell was searched, and no other phase unless this film or a like one fell into it. Every atom was free, with no symmetry. The other functionals' values are single points on that structure and on its crystal's. By our own marks, a film keeps its phase if at most a twentieth of its middle layers' bonds break, as few are new, and as vectors they lie within 0.42 Å of the crystal's on average. A bond that moves by over 1.2 Å counts as broken.", "known_errors": ["We have no measured energy for this sort of ending.", "The crystals' ionisation energies in HSE06, one-shot or self-consistent, against 9 from photoemission on oxides and GaN: 7% off on average (our mark is 10%), and 3 are too large in size; the changes between them are 71% off (mark 50%), and 24 of 27 go the right way. This missed our marks.", "A search with twice the effort, from another seed, found a lower form, by over 0.02 J/m², in 3 of 34 films with an ending or moved ions that keep their phase. The largest gain was 0.09 J/m², or 8% of their mean surface energy.", "The records give the forms so found, but a film with no such start may have missed as much.", "In PBEsol, Quantum ESPRESSO's energies for each area differ from VASP's by 1.1% on average, in 82 of our bare films.", "On average over the 306 of our bare Hf0.5Zr0.5O2 films that had both, one-shot HSE06 differs from self-consistent HSE06 by 0.2% in the energy for each area, +0.05 eV (+0.6%) in the ionisation energy and +0.13 eV (+2.4%) in the gap."], "doubts": ["It was cut through a plane of cations, which left at least one face grooved or stepped, with its outer plane only partly filled. Its layers here are equal groups of cations in order of their heights as cut, and one may span two planes."], "thickness_at_the_crystal's_density_nm": 2.26, "r²SCAN+rVV10_phase": "Of the 149 bonds that its middle has as cut, it has broken 0, and it has made 0 new. As vectors they lie 0.04 Å from the crystal's. The coordination there is 6.7. So it keeps its phase.", "energies": {"about": "The film's energy over that of its crystal and the gases, for the area of its two faces, so it's their mean. The cell takes up 16 HF and gives off 8 H2O, as free molecules at 0 K.", "surface_energy_J_per_m2": {"r²SCAN+rVV10": -0.851, "r²SCAN": -1.035, "PBEsol": -0.814, "LDA": -0.867, "one-shot HSE06": -0.927}, "the_compound's_usual_phase": "monoclinic (P2₁/c)", "the_film's_energy_over_that_phase's_crystal_and_the_gases_meV_per_cation": {"r²SCAN+rVV10": -162.6, "r²SCAN": -197.8, "PBEsol": -155.6, "LDA": -165.7, "one-shot HSE06": -177.2}, "coverage": "8.17 × (O replaced by 2 F) per nm²", "energy_of_the_change_from_the_bare_film_eV": {"for": "each (O replaced by 2 F)", "r²SCAN+rVV10": -1.908, "r²SCAN": -1.868, "PBEsol": -1.646, "LDA": -1.872, "one-shot HSE06": -1.698, "methods_agree_on_the_sign": "yes"}}, "r²SCAN+rVV10_stress": {"about": "The film's stress beyond its crystal's, as the mean of its two faces. It's positive where a face would shrink, and x is along the cell's first axis.", "surface_stress_N_per_m": {"xx": 1.64, "yy": 1.17, "xy": -0.15}}, "levels_eV": {"the_top's_vacuum_over_the_bottom's": {"r²SCAN+rVV10": 0.5, "r²SCAN": 0.5, "PBEsol": 0.45, "LDA": 0.43}, "about_the_edges": "Against the vacuum beside each face. The film's own edges are its last filled and first empty levels, wherever in the film they lie. The crystal's edges are those of the bulk, placed by the mean potential at the middle layers' cations, so they leave out surface states and confinement.", "the_film's_own_edges": {"r²SCAN+rVV10": {"top": {"ionisation_energy": 9.26, "electron_affinity": 4.96}, "bottom": {"ionisation_energy": 8.76, "electron_affinity": 4.47}, "gap": 4.29}, "one-shot HSE06": {"top": {"ionisation_energy": 9.99, "electron_affinity": 4.51}, "bottom": {"ionisation_energy": 9.5, "electron_affinity": 4.01}, "gap": 5.48}}, "the_crystal's_edges": {"r²SCAN+rVV10": {"top": {"ionisation_energy": 9.28, "electron_affinity": 5.01}, "bottom": {"ionisation_energy": 8.78, "electron_affinity": 4.51}, "gap": 4.27}, "one-shot HSE06": {"top": {"ionisation_energy": 10.01, "electron_affinity": 4.56}, "bottom": {"ionisation_energy": 9.51, "electron_affinity": 4.07}, "gap": 5.45}}, "change_in_the_crystal's_ionisation_energy_from_the_bare_film_as_the_faces'_mean": {"r²SCAN+rVV10": 1.72, "one-shot HSE06": 1.72, "methods_agree_on_the_sign": "yes"}}, "r²SCAN+rVV10_structure": {"about": "Coordinations are Hoppe's effective ones, with their weighted bond lengths. An anion's charge is Bader's, with its hydrogens'. A face's anions are those down to 1.2 Å under its outer layer of cations.", "space_group_within_0.05_A": "P1", "its_cut_leaves_two_like_faces": false, "the_crystal": {"coordination": 6.7, "bond_A": 2.134, "bader_charge_e": 2.66, "anions": ["4 O on 3 cations at 2.09 Å, -1.31 e", "4 O on 4 cations at 2.20 Å, -1.36 e"]}, "layers_of_cations_from_the_top": {"coordination": [6.3, 6.5, 6.7, 6.7, 6.7, 6.7, 6.5, 6.5], "bond_A": [2.085, 2.121, 2.133, 2.134, 2.133, 2.134, 2.117, 2.106], "bader_charge_e": [2.73, 2.68, 2.66, 2.66, 2.66, 2.67, 2.68, 2.75]}, "each_face's_anions_and_any_foreign_ones_inside": {"top": ["3 F on 1 cation at 1.89 Å, -0.67 e", "4 F on 2 cations at 2.12 Å, -0.74 e", "1 F on 3 cations at 2.26 Å, -0.78 e", "2 O on 3 cations at 2.09 Å, -1.30 e"], "bottom": ["1 F on 1 cation at 1.89 Å, -0.67 e", "6 F on 2 cations at 2.13 Å, -0.75 e", "4 O on 3 cations at 2.11 Å, -1.30 e"], "inside": ["1 F on 3 cations at 2.28 Å, -0.79 e"]}, "cell_A": [[7.295, 0.0, 0.0], [-3.13, 6.715, 0.0], [0.0, 0.0, 40.5]], "fractional_positions": {"F": "0.3857 0.7556 0.8267; 0.4491 0.1687 0.8151; 0.7137 0.0264 0.7776; 0.1315 0.8898 0.7751; 0.6468 0.4983 0.7647; 0.3320 0.6608 0.7618; 0.2361 0.2714 0.7524; 0.9165 0.3748 0.7465; 0.2056 0.1516 0.2812; 0.4865 0.0527 0.2662; 0.6483 0.3267 0.2223; 0.4134 0.8885 0.2143; 0.9929 0.2892 0.2137; 0.7428 0.8616 0.2035; 0.9375 0.6393 0.1964; 0.2633 0.5654 0.1733", "Zr": "0.4170 0.9373 0.7919; 0.7632 0.5717 0.7218; 0.2099 0.4960 0.7207; 0.5694 0.1540 0.6526; 0.1287 0.2217 0.6495; 0.9292 0.8083 0.5815; 0.4920 0.8812 0.5799; 0.2914 0.4662 0.5119; 0.8546 0.5373 0.5098; 0.6551 0.1255 0.4419; 0.2179 0.1964 0.4400; 0.0144 0.7813 0.3727; 0.5814 0.8520 0.3709; 0.9532 0.5130 0.2999; 0.3953 0.4586 0.2991; 0.7215 0.0839 0.2340", "O": "0.4471 0.0347 0.7401; 0.8549 0.8774 0.7310; 0.0901 0.7054 0.7112; 0.4863 0.5455 0.7051; 0.0446 0.2072 0.7007; 0.7056 0.3067 0.6949; 0.6047 0.9339 0.6834; 0.2601 0.0391 0.6770; 0.8122 0.6915 0.6694; 0.2136 0.5371 0.6663; 0.4515 0.3677 0.6407; 0.8508 0.2024 0.6356; 0.4019 0.8588 0.6307; 0.0643 0.9646 0.6234; 0.9718 0.5932 0.6130; 0.6271 0.6999 0.6067; 0.1771 0.3548 0.6008; 0.5766 0.1948 0.5967; 0.8156 0.0263 0.5705; 0.2139 0.8596 0.5654; 0.7616 0.5135 0.5606; 0.4268 0.6228 0.5537; 0.3306 0.2502 0.5438; 0.9901 0.3585 0.5371; 0.5406 0.0145 0.5310; 0.9384 0.8508 0.5266; 0.1783 0.6844 0.5006; 0.5755 0.5154 0.4957; 0.1251 0.1717 0.4909; 0.7900 0.2798 0.4838; 0.6952 0.9078 0.4738; 0.3534 0.0166 0.4673; 0.9014 0.6677 0.4611; 0.3011 0.5090 0.4568; 0.5396 0.3408 0.4306; 0.9397 0.1780 0.4257; 0.4883 0.8302 0.4214; 0.1454 0.9358 0.4148; 0.0602 0.5671 0.4039; 0.7123 0.6703 0.3973; 0.2658 0.3262 0.3905; 0.6644 0.1682 0.3865; 0.9021 0.9992 0.3618; 0.3059 0.8488 0.3583; 0.8543 0.4902 0.3509; 0.5198 0.5990 0.3431; 0.4254 0.2335 0.3315; 0.0760 0.3247 0.3270; 0.6268 0.9809 0.3225; 0.0279 0.8320 0.3173; 0.2719 0.6625 0.2972; 0.6772 0.5102 0.2838; 0.8737 0.2486 0.2744; 0.7854 0.8888 0.2628; 0.0122 0.6418 0.2529; 0.4137 0.5409 0.2429", "Hf": "0.1655 0.0124 0.7263; 0.7313 0.0830 0.7253; 0.5373 0.6786 0.6567; 0.0961 0.7481 0.6551; 0.8977 0.3356 0.5873; 0.4619 0.4080 0.5854; 0.2615 0.9943 0.5175; 0.8250 0.0660 0.5156; 0.6231 0.6502 0.4478; 0.1877 0.7246 0.4460; 0.9871 0.3104 0.3775; 0.5488 0.3808 0.3746; 0.3457 0.9607 0.3103; 0.9063 0.0397 0.3068; 0.7396 0.6295 0.2353; 0.2026 0.5979 0.2178"}}, "notes_on_the_results": {"doubts": ["It lies on another cut of the crystal than the one that breaks the fewest bonds, on which it ended higher or left its phase. Like films may lie on either cut, and a difference between them can be mainly due to that.", "The bare film that its change counts from lies on another cut of the crystal, so that change includes rearranging the film from one cut to the other."]}, "run_times": ["a crystal's r²SCAN+rVV10 relaxation in VASP, with steps from PET-MAD (12 atoms): 255 s on 16 vCPUs (AMD EPYC).", "a search of the faces with the learned potential PET-MAD, 5 runs (96 to 104 atoms): 373 to 766 s each on 16 vCPUs (AMD EPYC, Intel Xeon).", "a film's r²SCAN+rVV10 relaxation in VASP, with steps from PET-MAD, 10 runs (96 to 104 atoms): 874 to 2,636 s each on 32 vCPUs (AMD EPYC, Intel Xeon).", "relaxations with the learned potential PET-MAD, 5 runs (96 to 104 atoms): 35 to 79 s each on 8 vCPUs (AMD EPYC, Intel Xeon).", "a film's single points in VASP, in r²SCAN+rVV10, r²SCAN, PBEsol and the LDA, with Bader's charges by critic2, 2 runs (96 to 104 atoms): 1,526 to 5,408 s each on 32 vCPUs (Intel Xeon).", "a film's one-shot HSE06 single point in VASP, after one in r²SCAN+rVV10, 2 runs (96 to 104 atoms): 3,253 to 4,264 s each on 32 vCPUs (Intel Xeon).", "a crystal's single points in VASP, in r²SCAN+rVV10, r²SCAN, PBEsol and the LDA, with Bader's charges by critic2 (12 atoms): 268 s on 8 vCPUs (AMD EPYC).", "a crystal's one-shot HSE06 single point in VASP, after one in r²SCAN+rVV10, 2 runs (12 atoms): 210 to 264 s each on 8 vCPUs (AMD EPYC).", "a crystal's single points in VASP, in r²SCAN+rVV10, r²SCAN, PBEsol and the LDA, with Bader's charges by critic2 (12 atoms): 322 s on 16 vCPUs (AMD EPYC).", "a molecule's r²SCAN+rVV10 relaxation in VASP, and its single points in the other functionals, 2 runs (2 to 3 atoms): 457 to 496 s each on 16 vCPUs (AMD EPYC)."]}